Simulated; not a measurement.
{"formula": "TlFe2AuBr8", "space_group": "P-1", "property": "refractive index and optical absorption", "method": {"name": "r²SCAN+U+rVV10 by independent particles, moved to HSE06's gap, without excitons, local fields, phonons or spin–orbit coupling", "program": "dft", "known_error": "We have no test on magnets, and in our tests on 54 other crystals with direct gaps over 1.2 eV, it missed the refractive index measured below the gap by 3% on average."}, "notes": ["In a magnet one shift for all transitions is crude, and those within an ion's own shell, which colour many such crystals, are missing. If p, d or f levels of Tl and Au form a band edge, spin–orbit coupling mixes them, which can brighten a weak or forbidden transition, though not one that parity forbids, and can shrink the spread between polarisations.", "The onsets share the error of HSE06's gap. In our tests on 44 magnetic insulators of 3d metals, HSE06 missed the measured gap, mostly an edge of absorption, by 0.7 eV on average, and was usually too wide.", "Coordinates of k are in the reciprocal axes of the conventional cell.", "The remaining notes are on the crystal's structure and ground state.", "In our tests on five chlorides and bromides, the gap in r²SCAN with a U was up to 1.5 eV too narrow.", "r²SCAN+U+rVV10 can choose the wrong magnetic order, or give one to a crystal that really has none."], "structure": {"cell": {"a": 7.171, "b": 7.278, "c": 7.931, "alpha": 78.81, "beta": 88.64, "gamma": 72.17}, "sites": [["Tl", "1a", 0, 0, 0], ["Fe", "2i", 0.3631, 0.3739, 0.7885], ["Au", "1f", 0.5, 0, 0.5], ["Br", "2i", 0.1891, 0.7086, 0.7317], ["Br", "2i", 0.2123, 0.2286, 0.5948], ["Br", "2i", 0.3106, 0.6707, 0.2807], ["Br", "2i", 0.3234, 0.2295, 0.071]], "relaxed_in": "r²SCAN+U+rVV10 (U = 2.5 eV on Fe)", "starting_structure": "a calculated one from the Alexandria database"}, "values": {"refractive_index_at_long_wavelengths": 2.07, "electronic_permittivity": 4.29, "refractive_index_at_589_nm": 2.26, "refractive_index_at_589_nm_by_polarisation": {"at 37° from a": 2.15, "at 43° from c": 2.26, "at 54° from b": 2.38}, "birefringence_at_long_wavelengths": 0.158, "birefringence_at_589_nm": 0.234, "abbe_number": null, "onset_of_direct_absorption_at_1_per_μm_eV": 2.55, "onset_above_band_gap_eV": 0.04, "onset_of_direct_absorption_at_10_per_μm_eV": 2.74, "direct_absorption_at_589_nm_per_μm": 0, "efficiency_of_an_ideal_solar_cell_0.5_μm_thick_by_direct_absorption_percent": 11.3}, "ground_state": {"method": "r²SCAN+U+rVV10", "program": "dft", "energy_above_hull_meV_per_atom": 93, "magnetic_order": "antiferromagnetic"}, "notes_on_the_results": {"notes": ["Every transition is moved up by 0.73 eV, which makes the least direct gap 2.54 eV, as in HSE06. The band gap in HSE06 is 2.51 eV, and without phonons nothing is absorbed between the two.", "The transition across r²SCAN+U+rVV10's least direct gap, at the zone-boundary point k = (0, 0, 0.5), is weak: its Kane energy 2|p|²/m is 0.07 eV, as a mean over polarisations. No transition at that point up to 3.0 eV higher has a mean Kane energy of 1 eV.", "Some polarisation reaches 1 per μm at 2.54 eV, and at 2.65 eV all of them do, a spread of 0.11 eV. The first polarisation lies at 40° from b and the last at 35° from a, 85° apart.", "Up to 10 eV, the mean ε₂, smoothed by 0.1 eV, has peaks of 3.4 at 2.9 eV, 2.0 at 5.2 eV, 4.9 at 6.5 eV and 4.5 at 7.7 eV.", "The mean index rises by 0.3936 from 656 to 486 nm, for an Abbe number of 3.2, which doesn't count, since the crystal absorbs at or near those wavelengths.", "Sunlight (AM1.5G) offers 6.1 mA/cm² above the band gap of 2.51 eV, of which a film 500 nm thick on a mirror, with no reflection at its front, absorbs 5.6. With only the radiative loss of a perfect absorber with that gap, a film's efficiency would be 11.3%.", "The remaining notes are on the crystal's structure and ground state.", "The crystal's relaxation began in space group C2/m with 12 atoms in the primitive cell, and didn't keep that symmetry."]}, "run_times": {"this_property": ["HSE06 single point with band energies (12 atoms, 3×3×3 k-mesh, bands at 9 k-points, spin-polarised): 1.9 min on 16 vCPUs (Intel Xeon).", "r²SCAN+U+rVV10 single point with independent-particle optics (12 atoms, 120 k-points, 60-point k-mesh for the optics, 137 bands, k·p interpolation between the k-points, spin-polarised): 3.1 min on 16 vCPUs (Intel Xeon).", "r²SCAN+U+rVV10 single point with independent-particle optics (12 atoms, 120 k-points, 1 k-point for the optics, 34 empty bands, spin-polarised): 3.8 min on 16 vCPUs (Intel Xeon).", "Together these used 2.3 vCPU-hours."]}}